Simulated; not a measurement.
{"formula": "Ba3MnPaS6", "space_group": "R-3c", "property": "altermagnetism and spin splitting", "method": {"name": "r²SCAN+rVV10", "program": "dft", "known_error": "Its classing of a given order agreed with a second analysis for all 137 antiferromagnets in our tests, so it is as sure as the calculated order and structure."}, "notes": ["These values belong to the calculated collinear order, which may well not be the real one, and another order would have others.", "The values leave out spin–orbit coupling.", "The remaining notes are on the crystal's structure and ground state.", "Few compounds of Pa have been made, so a missing competing phase is likelier than usual.", "A partly filled 5f shell has several states in r²SCAN, and a calculation can end in one that is up to 0.1 eV per atom above the lowest, with another gap and another ranking of the magnetic orders.", "The moments on protactinium are the spins alone, without the orbital moment, which opposes the spin and is usually as large or larger. The real moments on protactinium, and their order, may be quite different, or they may vanish.", "r²SCAN puts the filled 5f levels of protactinium too high and the empty ones too low, so the real gap may be much wider than r²SCAN's.", "The ground state's band edges weren't searched for again with spin–orbit coupling, so its gap with that may be too wide. The ground state's two gaps alone don't show whether spin–orbit coupling has inverted the bands.", "With spin–orbit coupling a gap in r²SCAN+rVV10 is usually too narrow, unless the bands are inverted, so it needn't be nearer the real one than the gap without.", "r²SCAN+rVV10 can choose the wrong magnetic order, or give one to a crystal that really has none."], "values": {"is_altermagnet": false, "largest_spin_moment_within_a_sphere_μB": 4.31, "best_other_order_less_best_altermagnet_meV_per_magnetic_atom": -6.0}, "structure": {"cell": {"a": 12.062, "c": 13.705}, "sites": [["Ba", "18e", 0.3795, 0, 0.25], ["Mn", "6b", 0, 0, 0], ["Pa", "6a", 0, 0, 0.25], ["S", "36f", 0.0242, 0.1802, 0.3833]], "relaxed_in": "r²SCAN+rVV10", "starting_structure": "a guess, made by putting other elements into another crystal's structure, and relaxing or resizing it with learned potentials"}, "ground_state": {"method": "r²SCAN+rVV10", "program": "dft", "energy_above_hull_meV_per_atom": 0, "magnetic_order": "antiferromagnetic"}, "notes_on_the_results": {"notes": ["In the calculated order, spins are parallel out to 6.85 Å, and opposed in 2/3 of the Mn–Pa pairs at 7.06 Å and in 2/3 of the Mn–Mn pairs at 7.33 Å. The real crystal's pattern can be another.", "It isn't an altermagnet, since a translation takes one spin's atoms to the other's, which makes the two spins' bands the same at every k-point. Of the orders that were searched, the best altermagnet lies 6 meV per Mn or Pa atom higher. That compares the best order of each sort on the structure and k-points of the search's rougher runs, and so leaves out what each gains by relaxing."]}}